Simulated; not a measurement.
{"formula": "VWRh6", "space_group": "P4/mmm", "property": "optical response and colour of a metal", "method": {"name": "r²SCAN", "program": "dft", "known_error": "In our tests on 21 metals, its reflectance near 633 nm missed the measured one by 4 percentage points in the median, but by 19 to 28 in copper, TiN and AuAl₂, and in an earlier test by 38 in VN."}, "notes": ["The spectrum is that of independent particles, without local fields or spin–orbit coupling. The free electrons' damping isn't calculated, but taken as 0.1 eV. The transitions between bands are smeared by 0.1 eV, and their lifetimes, which would smooth peaks and dips, are left out.", "A reflectance is a flat surface's at normal incidence, and the colour is that of its mirror reflection in daylight. They and ε are means over polarisations. The film is free-standing and has that mean ε, and the sunlight is AM1.5G. The sphere is far smaller than the wavelength, and a value for a range is a mean over photon energy.", "The lowest plasmon is taken as the first energy at which ε₁ rises through zero with an ε₂ under 2, or under 5 if that zero is sharp. The strongest peak of energy loss can lie far higher. Over 8 eV ε₁ often grazes zero, so the plasmon can be many eV wide, and another zero could have counted. Its energy hasn't been tested against measurement."], "structure": {"cell": {"a": 5.38, "c": 3.806}, "sites": [["V", "1a", 0, 0, 0], ["W", "1c", 0.5, 0.5, 0], ["Rh", "2f", 0, 0.5, 0], ["Rh", "4k", 0.2487, 0.2487, 0.5]], "relaxed_in": "r²SCAN", "starting_structure": "a calculated one from the Alexandria database"}, "values": {"unscreened_plasma_energy_of_free_electrons_eV": 5.6, "polarisation_of_plasmon_and_onset": "none, as they are those of the mean ε", "lowest_plasmon_eV": 9.65, "interband_onset_eV": null, "reflectance_percent": {"450 nm": 73, "550 nm": 73, "633 nm": 69, "650 nm": 68}, "permittivity_at_633_nm": {"ε1": 2.7, "ε2": 59}, "interband_ε2": {"0.5 eV": 19, "0.75 eV": 50, "1 eV": 74, "1.25 eV": 70, "1.5 eV": 64, "2 eV": 60, "3 eV": 26, "5 eV": 6.4}, "colour_CIELAB": {"L*": 88, "a*": -2, "b*": 0, "C*": 2}, "sunlight_absorbed_by_an_opaque_piece_percent": 30, "daylight_through_a_10_nm_film_percent": 6, "width_of_hyperbolic_range_eV": 0.0, "absorption_of_a_small_sphere_in_water_um2_per_um3": {"400 to 700 nm": 6.0, "700 to 1350 nm": 2.1}, "mean_interband_ε2_from_800_to_2500_nm": 60}, "ground_state": {"method": "r²SCAN", "program": "dft", "energy_above_hull_meV_per_atom": 24, "magnetic_order": "none"}, "notes_on_the_results": {"notes": ["The mean ε₁ first rises through zero at 0.59 eV, but with an ε₂ of 40 that is too damped to count as a plasmon. The lowest zero that is sharp, or has little loss, is the plasmon at 9.65 eV.", "Up to 8 eV, the mean ε₂ of the transitions between bands has a local peak of 73 at 1.0 eV. It is already over 1 at 0.3 eV, the lowest energy that is looked at, so no onset is given. A clear window, in which it stays under 1 just above the plasmon, is looked for only where the plasmon lies under 5 eV.", "The absorption of a small sphere of it in water has no strong, clear peak between 0.5 and 5 eV, but rises to 46 μm² per μm³ by 5 eV. The sphere's plasmon needs ε₁ near −3.5 and a small ε₂.", "The remaining notes are on the crystal's structure and ground state.", "The crystal lies 24 meV per atom above another structure of this formula, one from OQMD in space group P-6m2."]}, "run_times": {"this_property": ["r²SCAN single point with independent-particle optics (8 atoms, 512 k-points, 143 bands, k·p interpolation between the k-points): 2.6 min on 4 vCPUs (AMD EPYC)."]}}